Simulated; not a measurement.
{"formula": "Nb3InBi5", "space_group": "P6/mmm", "property": "orbital make-up of the electronic states", "method": {"name": "r²SCAN+rVV10, with Löwdin's projections of the states", "program": "our DFT code", "known_error": "In our tests on 61 crystals, our DFT code and VASP agreed within 0.05 eV on a centre and 1 point on a share nine times in ten, but another choice of orbitals often changes a share by 10 to 60% of itself, and typically moves a centre by 0.1 eV, or by 0.3 for an early metal's d and 0.7 for a metal's p."}, "notes": ["Our DFT code projects the states on free atoms' orbitals, made orthogonal by Löwdin's method, and our own script averages over energy, so counts and shares are approximate.", "A shell's centre is the mean energy of the middle 80% of its filled states, over all its element's atoms, and its marks are the means around their 10% and 90% points. Its count includes its share of the bonds, so a formally empty shell has one too.", "Energies are from the Fermi level, and states are counted down to −17 eV. A shell may have gaps between its marks, so its centre is a mean and needn't be a level. Weight in a distant band can pull a mark far out, and the centre too.", "Densities of states are of both spins, and are converged to about 5%, except beside narrow peaks and in dips. Those at the Fermi level are averaged over about 0.1 eV, so beside a steep edge they take in its tail.", "The rest of the states lies in shells that aren't named, such as most elements' outer s, or in no orbital, as between the atoms. Most metals' empty p shells aren't projected on, so their neighbours' counts and shares take in part of that weight.", "These states are calculated without spin–orbit coupling, which would split Bi 6p and In 5p."], "values": {"filled_shells": {"Nb 4d": {"electrons_per_atom": 4.3, "centre_eV": -2.3, "lower_mark_eV": -5.5, "upper_mark_eV": -0.7}, "In 5s": {"electrons_per_atom": 1.9, "centre_eV": -4.85, "lower_mark_eV": -5.9, "upper_mark_eV": -2.5}, "In 5p": {"electrons_per_atom": 1.1, "centre_eV": null, "lower_mark_eV": null, "upper_mark_eV": -0.1}, "Bi 6s": {"electrons_per_atom": 1.8, "centre_eV": -11.17, "lower_mark_eV": -12.2, "upper_mark_eV": -6.6}, "Bi 6p": {"electrons_per_atom": 3.2, "centre_eV": -2.94, "lower_mark_eV": -5.3, "upper_mark_eV": -1.0}}, "states_at_the_fermi_level_per_eV_per_atom": 0.6, "mean_states_per_eV_per_atom_in_ranges_from_the_fermi_level": {"−1.5 to 0 eV": 0.52, "−0.3 to 0 eV": 0.38, "0 to 0.3 eV": 0.73, "0 to 1.5 eV": 0.69}, "shares_at_the_fermi_level_percent": {"Nb 4d": 42, "Bi 6p": 28, "In 5p": 24, "Bi 6s": 3, "the rest": 3}, "states_at_the_fermi_level_per_eV_per_atom_of_its_element": {"Nb 4d": 0.75, "In 5s": 0.022, "In 5p": 1.29, "Bi 6s": 0.032, "Bi 6p": 0.31}}, "structure": {"cell": {"a": 5.797, "c": 8.863}, "sites": [["Nb", "3f", 0.5, 0, 0], ["In", "1b", 0, 0, 0.5], ["Bi", "1a", 0, 0, 0], ["Bi", "4h", "1/3", "2/3", 0.2826]], "relaxed_in": "r²SCAN+rVV10", "starting_structure": "a calculated one from the Open Quantum Materials Database"}, "ground_state": {"method": "r²SCAN+rVV10", "program": "our DFT code", "energy_above_hull_meV_per_atom": 99, "magnetic_order": "none"}, "notes_on_the_results": {"notes": ["Part of In 5p lies far down, among the s bands, which pull its lower mark down to −11.3 eV, and can pull its centre too, which comes out at −3.24 eV, so neither is given as a value.", "Within 1.5 eV of the Fermi level the density of states, per eV and atom and averaged over about 0.1 eV, is highest (1.03) at the upper end of that range. Within 1.5 eV of the Fermi level it is lowest (0.32) at −0.20 eV."]}, "run_times": {"this_property": ["Our DFT code, r²SCAN+rVV10 single point with density of states (9 atoms, 196 k-points, 1,352-point k-mesh for the density of states): 15 s on 16 vCPUs (AMD EPYC)."]}}